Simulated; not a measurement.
{"formula": "Ti4VIn3", "space_group": "P4/mmm", "property": "magnetic ground state among collinear orders", "method": {"name": "r²SCAN", "program": "dft", "known_error": "On metals of V to Ni other than oxides and halides in our tests, it told rightly whether a magnet has a net moment or is an antiferromagnet in 82 of 96, made strong magnets' net moments 14% too large on average, and gave moments to 13 of 22 that have no magnetic order. Its competing phases and elements may have used any of our builds. Put on one zero, their energies agreed within 0.13 meV per atom in nine of ten, but about one magnetic run in fifty ended in another state."}, "notes": ["The moments are spins alone, and a site's is that within a sphere whose radius is about 0.4 of its atom's shortest bond.", "A label such as Ti1 counts that element's sites, in the structure's order.", "The polarisation is averaged over about 0.1 eV.", "Moments that are too large can reverse the polarisation's sign, as they do in iron.", "In our tests r²SCAN made most magnetic metals' net moments too large, a few by over half. A weak moment can be several times too large, and even a large one may not be real."], "caution": "Some of these results are doubtful; see the notes after them.", "structure": {"cell": {"a": 3.151, "c": 14.565}, "sites": [["Ti", "2g", 0, 0, 0.0979], ["Ti", "2g", 0, 0, 0.3648], ["V", "1c", 0.5, 0.5, 0], ["In", "1d", 0.5, 0.5, 0.5], ["In", "2h", 0.5, 0.5, 0.2317]], "relaxed_in": "r²SCAN", "starting_structure": "a calculated one from the Alexandria database"}, "values": {"magnetic_order": "ferrimagnetic", "kind_of_order_is_decided_in_this_method": false, "net_moment_μB_per_formula_unit": 0.23, "magnetisation_T": 0.019, "site_moments_μB": {"Ti1": 0.12, "Ti2": 0.03, "V": [0.47, -0.77]}, "spin_polarisation_at_fermi_level_percent": 17, "list_of_orders": [{"order": "the ground state's order (spins opposed in half of the V–V pairs at 3.15 Å and half at 14.51 Å)", "energy_meV_per_magnetic_atom": -5.6}, {"order": "spins opposed in half of the V–V pairs at 3.15 Å and none at 14.51 Å", "energy_meV_per_magnetic_atom": -5.0}, {"order": "spins opposed in half of the V–V pairs at 3.15 Å and all at 14.51 Å", "energy_meV_per_magnetic_atom": -4.9}, {"order": "spins opposed in none of the V–V pairs at 3.15 Å and all at 14.51 Å (0.4 μB on V)", "energy_meV_per_magnetic_atom": -0.1}, {"order": "parallel spins on V (0.2 μB on V)", "energy_meV_per_magnetic_atom": 0}]}, "ground_state": {"method": "r²SCAN", "program": "dft", "energy_above_hull_meV_per_atom": 35}, "notes_on_the_results": {"notes": ["Another order lies about as low in the rougher runs, and the net moment is small, so the kind of order isn't decided.", "By their coarse meshes of k-points, the list's energies can be several meV off.", "Spins are opposed in half of the V–V pairs at 3.15 Å and in all at 4.46 Å.", "This is the lowest state found from nine collinear starts. The list's distances and energies, per V, are from rougher runs with fewer k-points, on the structure relaxed from parallel spins. With the two compared states relaxed and with the full k-points, this state lies 11.8 meV per V below the state whose large V spins are parallel. The list leaves out the state without moments, which lies at +8.3.", "In its magnetic order, a distortion strains the crystal by up to 0.4%, which is averaged out in the structure that is given."]}}